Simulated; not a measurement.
{"formula": "Na3AgPu2S6", "space_group": "C2/m", "property": "relaxed structure and formation energy", "method": {"name": "r²SCAN", "program": "dft", "known_error": "On compounds of Pa to Cm in our tests, with or without rVV10, it missed over 50 measured formation enthalpies by 0.07 to 0.08 eV per atom and 147 volumes by 2.2% on average."}, "notes": ["A learned potential took the relaxation's first steps, and DFT finished it. No distortion of lower symmetry was looked for, except any that an order of spins or orbitals brings, so the crystal may be unstable against one.", "The values with spin–orbit coupling rest on a further run, with no atom moved and the spins started along c. All the others leave it out. With Pa to Cm we haven't tested the coupling's effect on the formation energy against measurement, and it can differ much between functionals and between programs.", "The hull is built from a list of measured and predicted phases of these elements, in the same method. Most of those were relaxed by a learned potential and then loosely by DFT, which in a few left the potential's cell as it was.", "In our tests the cohesive energies of 22 transition metals missed by 0.4 eV per atom on average, and a compound carries its elements' errors in proportion.", "In our tests the cohesive energies of Th to Cm missed by up to 1 eV per atom.", "The density takes Pu's mass number as 244.", "A label such as Na1 counts that element's sites, in the structure's order.", "The formation energy is relative to bcc Na, fcc Ag, distorted δ-Pu (not its usual form, antiferromagnetic in r²SCAN, unlike the real metal) and orthorhombic S₈.", "Our list of phases has no other structure of this formula, so none was compared.", "A partly filled 5f shell has several states in r²SCAN, and a calculation can end in one that is up to 0.1 eV per atom above the lowest, with another gap and another ranking of the magnetic orders.", "The moments on plutonium are the spins alone, without the orbital moment, which opposes the spin and is usually as large or larger. The real moments on plutonium, and their order, may be quite different, or they may vanish. With five 5f electrons plutonium's real moment is about 1 μB at most, and with six it is zero, so a larger spin here doesn't mean a larger real moment.", "Plutonium has no stable isotope, so this crystal is radioactive.", "r²SCAN can choose the wrong magnetic order, or give one to a crystal that really has none."], "caution": "Some of these results are doubtful; see the notes after them.", "structure": {"cell": {"a": 6.836, "b": 11.973, "c": 6.986, "beta": 109.45}, "sites": [["Na", "2a", 0, 0, 0], ["Na", "4g", 0, 0.3404, 0], ["Ag", "2d", 0, 0.5, 0.5], ["Pu", "4h", 0, 0.1668, 0.5], ["S", "4i", 0.227, 0, 0.7308], ["S", "8j", 0.2495, 0.1748, 0.2714]], "relaxed_in": "r²SCAN", "before_relaxation": {"source": "a calculated one from the Alexandria database", "space_group": "C2/m", "cell": {"a": 6.846, "b": 11.836, "c": 7.02, "beta": 108.98}, "sites": [["Na", "2a", 0, 0, 0], ["Na", "4g", 0, 0.3405, 0], ["Ag", "2d", 0, 0.5, 0.5], ["Pu", "4h", 0, 0.1672, 0.5], ["S", "4i", 0.2265, 0, 0.7271], ["S", "8j", 0.2493, 0.1747, 0.2733]]}}, "values": {"formation_energy_eV_per_atom": -1.506, "energy_above_hull_meV_per_atom": 10, "cohesive_energy_eV_per_atom": 4.03, "band_gap_eV": 0.36, "gap_is_direct": false, "least_direct_gap_eV": 0.51, "density_g_per_cm3": 5.28, "volume_Å3_per_atom": 22.46, "magnetic_order": "ferromagnetic", "kind_of_order_is_decided_in_this_method": false, "net_moment_μB_per_formula_unit": 8.0, "formation_energy_with_spin_orbit_eV_per_atom": -1.52, "band_gap_with_spin_orbit_eV": 0.37, "dimensions_of_bonding": 3, "is_polar": false, "nearest_neighbours_Å": {"Pu–S": 2.69, "Na–S": 2.81, "Ag–S": 2.84}, "neighbours": {"Na1": "6 S (2 at 2.81 and 4 at 2.95 Å) [NaS₆ octahedron, angles 84 to 96°]", "Na2": "6 S (2 at 2.88, 2 at 2.89 and 2 at 2.95 Å) [NaS₆ octahedron, angles 83 to 97°]", "Ag": "6 S at 2.84 Å [AgS₆ octahedron, angles 85 to 95°]", "Pu": "6 S (2 at 2.69, 2 at 2.70 and 2 at 2.71 Å) [PuS₆ octahedron, angles 85 to 92°]", "S1": "2 Pu at 2.71 Å, 3 Na (1 at 2.81 and 2 at 2.89 Å) and 1 Ag at 2.84 Å", "S2": "2 Pu at 2.69 and 2.70 Å, 1 Ag at 2.84 Å and 3 Na (1 at 2.88 and 2 at 2.95 Å)"}, "shortest_distances_of_other_pairs_Å": {"Na–Na": 3.82, "Pu–Pu": 3.96, "Ag–Pu": 3.96, "Na–Ag": 3.98, "Na–Pu": 3.99}, "lowest_mixture_of_other_formulas": [{"formula": "Na2PuS3", "space_group": "C2/m", "share_of_atoms": 0.75, "formation_energy_eV_per_atom": -1.695, "structure_is_by_analogy": true}, {"formula": "Ag2S", "space_group": "Cmcm", "share_of_atoms": 0.125, "formation_energy_eV_per_atom": -0.125, "structure_is_from": "the Materials Project"}, {"formula": "Pu3S5", "space_group": "Pnma", "share_of_atoms": 0.083, "formation_energy_eV_per_atom": -2.052, "structure_is_by_analogy": true}, {"formula": "PuS3", "space_group": "P2_1/m", "share_of_atoms": 0.042, "formation_energy_eV_per_atom": -1.395, "structure_is_by_analogy": true}], "energy_above_that_mixture_meV_per_atom": 10}, "notes_on_the_results": {"notes": ["Through its 6 S, each Na shares edges with 6 Na, 2 Ag and 4 Pu, and corners with 2 Ag and 4 Pu. Through its 6 S, Ag shares edges with 6 Na and 6 Pu, and corners with 6 Na. Through its 6 S, Pu shares edges with 6 Na, 3 Ag and 3 Pu, and corners with 6 Na.", "The magnetic order is undecided, since the lowest states are too close to rank with confidence.", "The band gap is indirect, from the zone-boundary point k = (0.5, 0.5, −0.5) to a point near k = (0.12, 0.04, 0.17). Both edges of the gap belong to the majority spin. The least direct gap within one spin lies at a point near k = (0.44, 0.47, −0.55). r²SCAN puts the filled 5f levels of plutonium too high and the empty ones too low, so the real gap may be much wider than r²SCAN's. Here k is in the reciprocal axes of the conventional cell.", "Spin–orbit coupling changes the gap by at most a third, and on average narrows the direct gaps by under a third of the least one, so the bands are taken not to be inverted by it."]}, "run_times": {"relaxation_and_ground_state": ["The learned potential PET-OMat, first guess at the structure, which DFT may not use (12 atoms): 13 s on 4 vCPUs (AMD EPYC).", "r²SCAN single point, 4 runs (12 atoms, spin-polarised): from 51 s (32 k-points) to 3.6 min (60 k-points, light settings) on 4 vCPUs (Intel Xeon), summing to 9.2 min.", "r²SCAN single point, 15 runs (spin-polarised): from 11 s (24 atoms, 30 k-points, light settings) to 3.6 min (12 atoms, 192 k-points) on 16 vCPUs, summing to 19 min.", "r²SCAN relaxation, 3 runs (spin-polarised): from 64 s (12 atoms, 84 k-points, 7 steps) to 4.8 min (24 atoms, 40 k-points, 2 steps) on 16 vCPUs, summing to 7.5 min.", "r²SCAN single point with band energies, 4 runs (12 atoms, spin-polarised): from 70 s (60 k-points, bands at 16 k-points) to 3.2 min (160 k-points, bands at 152 k-points) on 16 vCPUs, summing to 6.9 min.", "r²SCAN+SOC single point with band energies, 2 runs (12 atoms, 60 k-points): 2.2 min (bands at 16 k-points) and 4.2 min (with a search for the band edges over many further k-points) on 16 vCPUs.", "Together these used 11 vCPU-hours."]}}